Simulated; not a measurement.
{"formula": "Ag2ZnSiO4", "space_group": "Pc", "property": "electronic permittivity and Born charges", "method": {"name": "HSE06 perturbation theory, with the ions held, on the structure from r²SCAN", "program": "dft", "known_error": "In our tests of HSE06 on 19 crystals without moments, the electronic permittivity was typically 2% from the measured one, and at worst 35% too low."}, "notes": ["The indices and the reflectance, at normal incidence, hold well below the gap and above the vibrations, and the polarisability is by Clausius and Mossotti's relation. A single permittivity is a mean over directions, and the single index and the reflectance follow from the mean electronic permittivity. The principal indices are listed lowest first, and the birefringence is their spread.", "Tensors have x along a and y in the plane of a and b, and a Born tensor is that of the atom at its site's listed position, with a row for each direction of the field. An element's sites are numbered in the structure's order.", "The structure's stability wasn't tested in HSE06.", "The remaining notes are on the crystal's structure and ground state.", "r²SCAN puts Cu's and Ag's filled d levels too high, so such a compound's gap is typically 0.8 to 1.5 eV too narrow, and can close."], "caution": "Some of these results are doubtful; see the notes after them.", "values": {"electronic_permittivity": 3.6, "refractive_index": 1.9, "principal_refractive_indices": [1.89, 1.901, 1.904], "birefringence": 0.014, "reflectance_below_the_gap": 0.096, "electronic_polarisability_Å3_per_formula_unit": 11.5, "electronic_permittivity_tensor": [[3.62, 0, 0.01], [0, 3.57, 0], [0.01, 0, 3.62]], "born_charges_e": [{"site": "Ag1", "mean": 1.29, "tensor": [[1.4, -0.01, -0.03], [0.02, 1.15, -0.02], [0, -0.01, 1.31]]}, {"site": "Ag2", "mean": 1.32, "tensor": [[1.34, 0, 0.02], [0, 1.1, -0.01], [0.05, 0, 1.52]]}, {"site": "Zn", "mean": 2.21, "tensor": [[2.25, -0.01, 0.01], [-0.04, 2.22, 0.03], [0.05, 0.04, 2.16]]}, {"site": "Si", "mean": 3.16, "tensor": [[3.14, 0, 0.12], [0.02, 3.13, 0.04], [-0.09, 0.09, 3.2]]}, {"site": "O1", "mean": -2.01, "tensor": [[-2.6, 0.08, -0.18], [0.09, -1.6, 0.05], [-0.15, 0.08, -1.83]]}, {"site": "O2", "mean": -1.98, "tensor": [[-1.75, -0.04, -0.19], [-0.05, -1.93, -0.39], [-0.2, -0.48, -2.27]]}, {"site": "O3", "mean": -1.99, "tensor": [[-1.77, -0.22, -0.07], [-0.18, -2.36, -0.16], [-0.04, -0.18, -1.84]]}, {"site": "O4", "mean": -1.99, "tensor": [[-2.02, -0.11, 0.32], [-0.13, -1.7, 0.25], [0.39, 0.3, -2.25]]}]}, "structure": {"cell": {"a": 5.468, "b": 5.454, "c": 8.779, "beta": 127.53}, "sites": [["Ag", "2a", 0, 0.1992, 0], ["Ag", "2a", 0.2194, 0.2986, 0.7348], ["Zn", "2a", 0.4805, 0.1912, 0.4919], ["Si", "2a", 0.7337, 0.3117, 0.2436], ["O", "2a", 0.0643, 0.2892, 0.2812], ["O", "2a", 0.4735, 0.154, 0.0509], ["O", "2a", 0.6248, 0.4012, 0.7109], ["O", "2a", 0.7683, 0.2069, 0.4305]], "relaxed_in": "r²SCAN", "starting_structure": "a measured one from the Crystallography Open Database"}, "ground_state": {"method": "r²SCAN", "program": "dft", "energy_above_hull_meV_per_atom": 15, "magnetic_order": "none"}, "notes_on_the_results": {"notes": ["Where the gap without exact exchange is narrow or closed, as it is here, HSE06's electronic permittivity can be far off."]}, "run_times": {"this_property": ["HSE06 single point (16 atoms, 36 k-points): 1.9 min on 16 vCPUs (AMD EPYC).", "HSE06 DFPT permittivity and Born charges with their ground state (16 atoms, 36 k-points): 16 min on 16 vCPUs (Intel Xeon).", "Together these used 4.9 vCPU-hours."]}}